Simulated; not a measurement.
{"formula": "NiAu6", "space_group": "C2/m", "property": "a calculation that gave no result", "of": {"calculation": "a Mössbauer calculation", "settings": {"element": "Au"}}, "method": {"name": "a Mössbauer calculation, for the crystal as relaxed in r²SCAN", "program": "dft"}, "notes": ["The remaining notes are on the crystal's structure and ground state.", "r²SCAN can give a metal moments that are too large, or that the real one lacks, and can choose the wrong order."], "caution": "The crystal's structure or ground state is in some doubt; see the notes after the results.", "structure": {"cell": {"a": 7.5, "b": 4.848, "c": 7.425, "beta": 119.41}, "sites": [["Ni", "2a", 0, 0, 0], ["Au", "4i", 0.1368, 0, 0.4163], ["Au", "4i", 0.29, 0, 0.863], ["Au", "4i", 0.421, 0, 0.2805]], "relaxed_in": "r²SCAN", "starting_structure": "a calculated one from the Alexandria database"}, "ground_state": {"method": "r²SCAN", "program": "dft", "energy_above_hull_meV_per_atom": 78, "magnetic_order": "antiferromagnetic"}, "notes_on_the_results": {"notes": ["The electrons settled in another state when they were calculated again.", "The remaining notes are on the crystal's structure and ground state.", "The crystal's relaxation began in space group R-3m with 7 atoms in the primitive cell, and didn't keep that symmetry.", "Against the structure on which the magnetic orders were first compared, the lowest one's relaxation strains the crystal by up to 12.2% and shifts atoms by up to 0.05 Å."]}, "run_times": {"this_calculation": ["r²SCAN single point with electric field gradients, 3 runs (14 atoms, spin-polarised, 800 eV cutoff): from 4.3 min (384 k-points) to 18 min (880 k-points) on 16 vCPUs (AMD EPYC), summing to 28 min."]}}